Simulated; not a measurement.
{"property": "core-level binding energies and their shifts (XPS)", "surface": "bare W(110)", "species": "SiH3(NiPr2) ((diisopropylamino)silane), after a reaction on the surface. It is split into C6H16NSi (bonded to the surface's W) and H (bonded to the surface's W). Within the adsorbate 1 C–H bond opened.", "structure_from": "r²SCAN+rVV10 in our DFT code relaxed it, after a search with a learned potential. That search was for the whole adsorbate and met this product on the way, so other products may lie lower, and the barrier to it wasn't calculated. In that functional it lies at -4.45 eV from the clean slab and the free adsorbate.", "series": ["Core levels of the products of the adsorption of the monoaminosilanes on bare W(110), changing the amino group", "Core levels of the products of the adsorption of SiH3(NiPr2) on the close-packed faces of bare metals, changing the metal", "Core levels of the products of the adsorption of SiH3(NiPr2) on the metals, nitrides and oxides that meet in selective deposition, changing the surface"], "slab": "The slab was cut from the bulk crystal, with 4 atomic layers. The lowest 2 are held at the bulk's places. Here its cell has 64 W, Si, 17 H, 6 C and N in all, on 1.13 nm², which makes 0.88 of the added species per nm².", "definition": "A binding energy is the energy that takes one electron out of that atom's core shell, with the other electrons relaxed and the nuclei held, as in the main line of an X-ray photoelectron spectrum (XPS). It counts from the Fermi level. For a shift from a gas, the clean face's work function is added. A shift is this line less the other, so that a positive one is a higher binding energy. Its initial-state part is the change in the depth of the shell's Kohn–Sham level without a hole, and its final-state part is the rest, which is negative where the hole is better screened. Satellites, multiplets and vibrations are left out.", "method": "Plane-wave PAW DFT in VASP 6.6.1, in r²SCAN, RPBE and PBEsol, all on that one structure, with a cutoff of 450 eV, real-space projectors, Gaussian smearing of 0.15 eV, a Γ-centred 3×3 mesh, and the Coulomb kernel cut off across the vacuum. The PAW files are W_sv_GW, Si_GW, H, C and N_GW. Each energy is the difference of two self-consistent total energies, with and without the hole (ΔSCF). The hole is spherical and has no spin, and the rest of the core is frozen. The runs have no spin. The electron goes to the Fermi level. Our own classical correction, for a charge and its mirror image with the calculated dipole, takes out the repulsion of the hole's periodic images. Charges are Bader's, from critic2, and count the hole's own. They're only a rough guide to a shift, since a hole makes its atom's basin swell, and the border between two atoms of one element moves easily. So a species' gain of Bader electrons overstates what the hole draws from the slab, most of all where its atom is bonded to the surface. A bond here is a distance within about 0.4 Å of the sum of two covalent radii. For H that is 0.3 Å, but one of the species' that bridges to the surface stays bonded until it's about a fifth further off than in the free molecule.", "scale": "The calculation gives only differences, so each functional is made to match one measured line of each element, which no shift depends on: Si 2p3/2 at 107.1 eV in SiH4 gas (our estimate from the 107.3 eV that Ozaki et al., 2016 give for Si 2p, which we take for the doublet's centre); N 1s at 405.52 eV in NH3 gas (as given by Jana and Herbert, 2023); C 1s at 290.84 eV in CH4 gas (as given by Wang and Chong, 2025); W 4f7/2 at 31.4 eV from the Fermi level in tungsten (as given by the X-Ray Data Booklet).", "known_errors": "Our lab check was on faces of metals, clean and with atoms or small molecules. r²SCAN missed 19 measured shifts of the substrate's own top atoms by 0.07 eV on average, or 20% of their mean size (RPBE by 0.06 eV and PBEsol by 0.06 eV), and by 0.1 at most, and had the right sign in 15 of the 15 of 0.2 eV or more. It missed 34 binding energies by 0.20 eV on average, or 0.05% (RPBE by 0.26 eV and PBEsol by 0.27 eV), and by 0.7 at most. In a change of those from one species or surface to another it missed by 0.29 eV, or 23% of the changes' mean size. That met our own marks. It had no case like this one, with such a species on this sort of substrate, so these values' errors may be larger. On the molecules by which we chose the PAW files, r²SCAN's shifts differed on average from those of all-electron PySCF, whose whole core relaxes, by 0.18 eV for Si (7%; 6 molecules; 0.11 eV in the final-state part alone), 0.04 eV for N (1%; 8 molecules; 0.02 eV in the final-state part alone), 0.05 eV for C (1%; 10 molecules; 0.03 eV in the final-state part alone) and 0.07 eV for W (1%; 4 molecules; 0.03 eV in the final-state part alone). In tests on Al, Cu or Ru, a line moved by 0.02 eV on average and 0.07 at most with the holes twice as far apart, at the same coverage (6 holes, in PBEsol); by 0.01 eV on average and 0.02 at most with a finer k-mesh (6 holes, in PBEsol); by 0.04 eV on average and 0.14 at most with a cutoff of 600 eV and exact projectors (6 holes, in r²SCAN). At the top of a tall species the holes' distance moved one by 0.11 eV. No thicker slab of a metal was tested. No shift of a surface species from a free molecule was checked against measurements, and such a one also has the error of the face's vacuum level. The lines are for this coverage, and include the field of the species in the other cells. In three PBEsol tests outside metals, a quarter of the coverage moved a line by 0.14 to 0.37 eV, or 14 to 27% of the species' change to the vacuum level. A line also depends on its structure: bonds 0.02 Å shorter moved one molecule's Hf 4f by 0.22 eV.", "substrate": {"about": "Its own lines are of a hole in a supercell of 64 atoms of the bulk crystal, at the slab's calculated lattice. The scales' crystals have lattices of their own, so even a pure metal's line can differ a little from the one that sets its scale.", "binding_energy_eV": {"W 4f7/2": {"r²SCAN": 31.39, "RPBE": 31.39, "PBEsol": 31.39}}, "clean_face's_work_function_eV": {"r²SCAN": 4.92, "RPBE": 4.68, "PBEsol": 4.92}, "work_function_with_the_species_in_r²SCAN_eV": 3.9}, "lines": [{"line": "Si 2p3/2", "atom": "Si1", "which_is": "Si in C6H16NSi, bonded to 3 H and N, and to 3 W of the surface", "atoms_like_it_with_itself": 1, "bond_lengths_ang": {"H": [1.49, 1.71, 1.72], "N": [1.85], "surface W": [2.53, 2.55, 2.76]}, "height_over_the_clean_face's_outermost_heavy_atom_ang": 2.0, "binding_energy_eV": {"r²SCAN": 100.39, "RPBE": 100.41, "PBEsol": 100.41}, "shifts": [{"from": "free SiH3(NiPr2)'s Si bonded to 3 H and N", "eV": {"r²SCAN": -1.11, "RPBE": -1.26, "PBEsol": -1.06}, "initial-state_part_in_r²SCAN_eV": 1.84, "final-state_part_in_r²SCAN_eV": -2.95}], "in_r²SCAN": {"bader_charge_without_and_with_the_hole_e": [1.85, 0.9], "species'_gain_of_bader_electrons_with_the_hole": 0.99, "correction_for_the_hole's_images_already_included_eV": -0.01}}, {"line": "N 1s", "atom": "N2", "which_is": "N in C6H16NSi, bonded to 2 C and Si, and to W of the surface", "atoms_like_it_with_itself": 1, "bond_lengths_ang": {"C": [1.51, 1.51], "Si": [1.85], "surface W": [2.32]}, "height_over_the_clean_face's_outermost_heavy_atom_ang": 2.4, "binding_energy_eV": {"r²SCAN": 398.54, "RPBE": 398.61, "PBEsol": 398.75}, "shifts": [{"from": "free SiH3(NiPr2)'s N bonded to 2 C and Si", "eV": {"r²SCAN": -0.17, "RPBE": -0.3, "PBEsol": -0.14}, "initial-state_part_in_r²SCAN_eV": 2.43, "final-state_part_in_r²SCAN_eV": -2.6}], "in_r²SCAN": {"bader_charge_without_and_with_the_hole_e": [-1.42, -1.28], "species'_gain_of_bader_electrons_with_the_hole": 0.67, "correction_for_the_hole's_images_already_included_eV": -0.03}}, {"line": "C 1s", "atom": "C3", "which_is": "C in C6H16NSi, bonded to 2 H and C, and to 2 W of the surface", "atoms_like_it_with_itself": 1, "bond_lengths_ang": {"H": [1.1, 1.15], "C": [1.54], "surface W": [2.29, 2.43]}, "height_over_the_clean_face's_outermost_heavy_atom_ang": 2.0, "binding_energy_eV": {"r²SCAN": 283.92, "RPBE": 284.01, "PBEsol": 284.1}, "shifts": [{"from": "free SiH3(NiPr2)'s C bonded to 3 H and C", "eV": {"r²SCAN": -1.47, "RPBE": -1.57, "PBEsol": -1.31}, "initial-state_part_in_r²SCAN_eV": 1.83, "final-state_part_in_r²SCAN_eV": -3.3}], "in_r²SCAN": {"bader_charge_without_and_with_the_hole_e": [-0.42, -1.16], "species'_gain_of_bader_electrons_with_the_hole": 0.66, "correction_for_the_hole's_images_already_included_eV": -0.01}}, {"line": "C 1s", "atom": "C4", "which_is": "C in C6H16NSi, bonded to H, N and 2 C", "atoms_like_it_with_itself": 2, "bond_lengths_ang": {"H": [1.09], "N": [1.51], "C": [1.53, 1.54]}, "height_over_the_clean_face's_outermost_heavy_atom_ang": 3.0, "binding_energy_eV": {"r²SCAN": 285.65, "RPBE": 285.67, "PBEsol": 285.73}, "shifts": [{"from": "free SiH3(NiPr2)'s C bonded to H, N and 2 C", "eV": {"r²SCAN": -0.79, "RPBE": -0.93, "PBEsol": -0.78}, "initial-state_part_in_r²SCAN_eV": 1.42, "final-state_part_in_r²SCAN_eV": -2.21}], "in_r²SCAN": {"bader_charge_without_and_with_the_hole_e": [0.34, -0.71], "species'_gain_of_bader_electrons_with_the_hole": 0.63, "correction_for_the_hole's_images_already_included_eV": -0.05}}, {"line": "C 1s", "atom": "C5", "which_is": "C in C6H16NSi, bonded to 3 H and C", "atoms_like_it_with_itself": 3, "bond_lengths_ang": {"H": [1.09, 1.09, 1.09], "C": [1.53]}, "height_over_the_clean_face's_outermost_heavy_atom_ang": 4.5, "doubt": "With a hole in every cell the work function is under 2 eV, so the species probably draws too many electrons. In one such test, putting the holes twice as far apart cut those by 30%, and the line by 0.11 eV. The hole draws much of an electron from the slab, although it lies over 4 Å above the surface. That state may be weak in a spectrum, whose main line would then lie higher.", "binding_energy_eV": {"r²SCAN": 285.18, "RPBE": 285.24, "PBEsol": 285.17}, "shifts": [{"from": "free SiH3(NiPr2)'s C bonded to 3 H and C", "eV": {"r²SCAN": -0.21, "RPBE": -0.34, "PBEsol": -0.25}, "initial-state_part_in_r²SCAN_eV": 1.34, "final-state_part_in_r²SCAN_eV": -1.55}], "in_r²SCAN": {"bader_charge_without_and_with_the_hole_e": [0.02, -1.09], "species'_gain_of_bader_electrons_with_the_hole": 0.57, "range_of_the_like_atoms'_initial-state_shifts_from_this_one_eV": [-0.1, 0.25], "correction_for_the_hole's_images_already_included_eV": -0.18}}, {"line": "W 4f7/2", "atom": "W6", "which_is": "surface W bonded to 10 W, and to N and Si of the species", "atoms_like_it_with_itself": 1, "bond_lengths_ang": {"W": "2.70 to 3.21", "species N": [2.32], "species Si": [2.76]}, "height_over_the_clean_face's_outermost_heavy_atom_ang": 0.1, "binding_energy_eV": {"r²SCAN": 31.28, "RPBE": 31.29, "PBEsol": 31.3}, "shifts": [{"from": "the substrate's own line", "eV": {"r²SCAN": -0.11, "RPBE": -0.1, "PBEsol": -0.09}, "initial-state_part_in_r²SCAN_eV": 0.07, "final-state_part_in_r²SCAN_eV": -0.18}], "in_r²SCAN": {"bader_charge_without_and_with_the_hole_e": [0.34, -0.27], "correction_for_the_hole's_images_already_included_eV": 0.0}}, {"line": "W 4f7/2", "atom": "W7", "which_is": "surface W bonded to H and 10 W", "atoms_like_it_with_itself": 1, "bond_lengths_ang": {"H": [1.88], "W": "2.68 to 3.20"}, "height_over_the_clean_face's_outermost_heavy_atom_ang": 0.0, "binding_energy_eV": {"r²SCAN": 31.17, "RPBE": 31.18, "PBEsol": 31.18}, "shifts": [{"from": "the substrate's own line", "eV": {"r²SCAN": -0.23, "RPBE": -0.21, "PBEsol": -0.21}, "initial-state_part_in_r²SCAN_eV": -0.07, "final-state_part_in_r²SCAN_eV": -0.16}], "in_r²SCAN": {"bader_charge_without_and_with_the_hole_e": [0.12, -0.46], "correction_for_the_hole's_images_already_included_eV": 0.0}}, {"line": "W 4f7/2", "atom": "W8", "which_is": "surface W bonded to H and 10 W, and to Si of the species", "atoms_like_it_with_itself": 2, "bond_lengths_ang": {"H": [1.82], "W": "2.71 to 3.18", "species Si": [2.55]}, "height_over_the_clean_face's_outermost_heavy_atom_ang": 0.0, "binding_energy_eV": {"r²SCAN": 31.05, "RPBE": 31.07, "PBEsol": 31.07}, "shifts": [{"from": "the substrate's own line", "eV": {"r²SCAN": -0.34, "RPBE": -0.32, "PBEsol": -0.33}, "initial-state_part_in_r²SCAN_eV": -0.28, "final-state_part_in_r²SCAN_eV": -0.06}], "in_r²SCAN": {"bader_charge_without_and_with_the_hole_e": [0.14, -0.5], "correction_for_the_hole's_images_already_included_eV": 0.0}}, {"line": "W 4f7/2", "atom": "W9", "which_is": "surface W bonded to H and 10 W, and to C of the species", "atoms_like_it_with_itself": 2, "bond_lengths_ang": {"H": [1.89], "W": "2.69 to 3.23", "species C": [2.29]}, "height_over_the_clean_face's_outermost_heavy_atom_ang": 0.1, "binding_energy_eV": {"r²SCAN": 31.22, "RPBE": 31.23, "PBEsol": 31.23}, "shifts": [{"from": "the substrate's own line", "eV": {"r²SCAN": -0.17, "RPBE": -0.16, "PBEsol": -0.16}, "initial-state_part_in_r²SCAN_eV": -0.08, "final-state_part_in_r²SCAN_eV": -0.09}], "in_r²SCAN": {"bader_charge_without_and_with_the_hole_e": [0.43, -0.16], "range_of_the_like_atoms'_initial-state_shifts_from_this_one_eV": [0.0, 0.1], "correction_for_the_hole's_images_already_included_eV": 0.0}}], "agreement_of_the_functionals": {"shifts_whose_sign_they_agree_on": 8, "shifts_whose_sign_they_disagree_on": 0, "other_shifts_within_0.1_eV_of_zero_in_one_or_more": 1, "their_mean_span": "0.11 eV, or 21% of the shifts' mean size"}, "clean_face's_top_atoms'_binding_energies_in_r²SCAN_eV": ["W bonded to 10 W, 0.0 Å deep: 31.16", "W bonded to 14 W, 2.2 Å deep: 31.40"], "structure": {"about": "In Å, with z along the outward normal. The atoms with lines are numbered, and the rest of the species and the slab's nearest atoms follow.", "cell_ang": [[10.951, 0.0, 0.0], [-3.65, 10.325, 0.0], [0.0, 0.0, 22.0]], "atoms": ["Si1 0.00 0.00 0.00", "N2 1.52 -0.98 0.38", "C3 1.19 -3.51 0.01", "C4 1.37 -2.35 1.01", "C5 2.24 0.28 2.47", "W6 1.65 -1.08 -1.94", "W7 5.20 -3.72 -1.96", "W8 0.67 1.49 -1.96", "W9 2.47 -3.70 -1.88", "H -0.62 0.39 1.30", "H -1.04 -1.36 -0.17", "H 0.80 1.50 -0.14", "C 3.96 -0.86 1.09", "C 2.60 -0.18 1.06", "C 0.30 -2.41 2.10", "H 4.07 -1.55 1.93", "H 4.14 -1.49 0.20", "H 4.75 -0.12 1.15", "H 2.70 0.72 0.44", "H 2.22 -0.55 3.18", "H 1.28 0.80 2.51", "H 3.01 0.98 2.82", "H 2.34 -2.54 1.48", "H -0.70 -2.36 1.67", "H 0.40 -1.61 2.83", "H 0.38 -3.37 2.62", "H 1.53 -4.41 0.54", "H 0.06 -3.74 0.03", "W -1.17 -1.10 -1.95", "H 3.88 -3.63 -0.62", "W -0.23 -3.68 -1.96", "W 4.35 -1.08 -2.01", "W 4.31 -4.96 -4.16", "W 3.43 1.49 -2.03", "W 2.49 0.19 -4.17", "W -0.28 4.04 -2.03", "W 6.13 -6.28 -2.02", "W -0.23 0.18 -4.18", "W 1.59 2.78 -4.19", "W 0.67 -2.40 -4.14", "W 6.15 -2.40 -4.17", "W -2.09 1.48 -1.99", "W 1.57 -4.97 -4.17", "W 7.96 -3.69 -2.01", "W 3.41 -2.39 -4.16", "W -1.15 2.76 -4.17", "W 7.05 -4.97 -4.16", "W 0.66 -6.30 -2.03", "W 7.05 -1.11 -2.02"]}, "run_times": ["the ground state of a slab in VASP, in PBEsol and then RPBE and then r²SCAN (89 atoms): 8,124 s on 16 vCPUs (AMD EPYC).", "a core hole of a slab in VASP, in PBEsol and then RPBE and then r²SCAN, 9 runs (89 atoms): 6,572 to 15,958 s each on 16 vCPUs (AMD EPYC, Intel Xeon)."]}